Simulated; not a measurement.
{"material": "TiH₂ on 3C-SiC(001)", "family": "contacts to silicon carbide", "design": {"semiconductor": "3C-SiC", "face": "(001)", "contact": "TiH2"}, "name": "TiH₂ on 3C-SiC(001)", "semiconductor": "3C-SiC", "semiconductor_face": "(001)", "contact": "TiH2", "contact_structure": "relaxed from COD 2310984", "contact_space_group": "I4/mmm", "spin": "none, so any magnetic order is left out", "terminating_element": null, "segregated_element": null, "method": "Periodic cells of alternating semiconductor and contact, each with two interfaces and its own orientation of the contact, which takes the strain. The learned potential PET-MAD chose each cell's endings and arrangement. Our DFT code then relaxed all but the semiconductor's middle in r²SCAN (PAW, 480 eV). A barrier joins r²SCAN's Fermi level to the bulk's HSE06 band edges through the electrostatic potential in that middle, with spin–orbit coupling in the valence edge. It and the interface energy are means of the cell's two interfaces. The interface energy is against the bulk semiconductor and the strained contact, whose strain energy is the learned potential's, at the chemical potentials given, which are in the middle of any range that is left free, and against the pure element for any added atoms. That with no reservoir has each cell at the potentials that favour it least, of those that the two crystals allow. A relaxation has settled once its forces are under 0.12 eV/Å and the next step promises under 0.03 eV, or once they are under 0.35 eV/Å and two steps have gained under 0.03 eV.", "check_against_measurements": {"summary": "This method failed its comparison with measurements on such contacts. Against 8 published barriers of cleanly laid or reacted contacts on bare 6H-SiC, it was 0.39 eV off (root mean square), and 0.18 eV too high on average. Seven more, on oxygen-covered 3C-SiC, were 0.71 eV too low. Over all 15, the difference between two contacts was 0.51 eV off, which is worse than the 0.41 eV of predicting none, and had the right sign in only 12 of 23 pairs that differ by 0.2 eV or more. Most compounds, and interface energies, are unchecked. The calculated gaps are 0.11 to 0.14 eV under the measured ones in Hara's thesis (Kyoto University). So these values are this method's, and aren't known to be a real contact's.", "properties": {}}, "notes": ["every interface is clean and at 0 K; the search lets the outer 3 to 4 Å of each crystal mix, which for a reactive metal can take up most or all of the contact, as that may be only 11 Å thick", "the search is short and can miss the lowest arrangement, and the barriers have no image lowering or band bending", "the k-mesh is shifted to leave out the zone's centre, so states at a band's very edge aren't sampled; a negative barrier means that the Fermi level lies in the band, and its size is rough", "VASP supplied the band edges' small steps from the k-mesh to the true extrema, and the spin–orbit shift"], "caution": "Some of these results are doubtful; see the notes after them.", "electron_barrier_eV": 0.22, "hole_barrier_eV": 2.0, "hse06_band_gap_eV": 2.22, "interface_energy_J_per_m2": 2.03, "interface_energy_with_no_reservoir_J_per_m2": 3.02, "values_are": "means over the cells", "cells_without_a_result": 0, "barrier_standard_error_eV": 0.19, "barrier_standard_error_is": "from the 0.27 eV by which such a contact's cells usually scatter", "chemical_potentials_against_the_elements_eV": {"Si": -0.36, "C": -0.36, "Ti": -0.82, "H": -0.41}, "cells": [{"contact_face": "(001)", "contact_strains_percent": [-3.6, -3.6], "area_angstrom2": 37.9, "formula": "C40H40Si36Ti24", "electron_barrier_eV": 0.22, "hole_barrier_eV": 2.0, "interface_energy_J_per_m2": 2.02, "k_mesh": [4, 4, 1], "largest_force_eV_per_angstrom": 0.086, "relaxation_settled": true, "thickest_mixed_layer_angstrom": 0.0, "contact_atoms": 64, "contact_atoms_over_3.6_angstrom_from_the_semiconductors": 32, "structure_from_the_learned_potential": {"lattice_angstrom": [[6.157, 0.0, 0.0], [0.0, 6.157, 0.0], [3.072, 3.072, 33.375]], "species": ["Ti", "Ti", "Ti", "Ti", "H", "H", "H", "H", "H", "H", "H", "H", "Ti", "Ti", "Ti", "Ti", "C", "C", "C", "C", "Si", "Si", "Si", "Si", "C", "C", "C", "C", "Si", "Si", "Si", "Si", "C", "C", "C", "C", "Si", "Si", "Si", "Si", "C", "C", "C", "C", "Si", "Si", "Si", "Si", "C", "C", "C", "C", "Si", "Si", "Si", "Si", "C", "C", "C", "C", "Si", "Si", "Si", "Si", "C", "C", "C", "C", "Si", "Si", "Si", "Si", "C", "C", "C", "C", "Si", "Si", "Si", "Si", "C", "C", "C", "C", "Si", "Si", "Si", "Si", "C", "C", "C", "C", "Ti", "Ti", "Ti", "Ti", "H", "H", "H", "H", "H", "H", "H", "H", "Ti", "Ti", "Ti", "Ti", "H", "H", "H", "H", "H", "H", "H", "H", "Ti", "Ti", "Ti", "Ti", "H", "H", "H", "H", "H", "H", "H", "H", "Ti", "Ti", "Ti", "Ti", "H", "H", "H", "H", "H", "H", "H", "H"], "cartesian_positions_angstrom": [[4.626, 3.075, -12.756], [1.547, 6.153, -12.756], [1.547, 3.075, -12.756], [4.626, 6.153, -12.756], [4.628, 1.538, -11.61], [4.628, 4.616, -11.61], [1.55, 1.538, -11.61], [1.55, 4.616, -11.61], [0.011, 6.156, -11.599], [0.011, 3.077, -11.599], [3.089, 3.077, -11.599], [3.089, 6.156, -11.599], [0.013, 4.62, -10.393], [3.091, 4.62, -10.393], [0.013, 1.541, -10.393], [3.091, 1.541, -10.393], [1.54, 0.004, -9.37], [1.54, 3.083, -9.37], [4.619, 0.004, -9.37], [4.619, 3.083, -9.37], [3.079, 3.082, -8.178], [3.079, 0.003, -8.177], [0.001, 3.082, -8.178], [0.001, 0.003, -8.178], [-0.002, 4.621, -7.074], [-0.001, 1.542, -7.074], [3.078, 1.542, -7.074], [3.078, 4.621, -7.074], [4.617, 4.62, -5.988], [4.617, 1.541, -5.988], [1.539, 1.541, -5.988], [1.538, 4.62, -5.988], [1.539, 0.002, -4.903], [1.539, 3.081, -4.904], [4.617, 0.002, -4.903], [4.617, 3.08, -4.903], [3.079, 3.079, -3.81], [3.079, 0.0, -3.81], [6.157, 3.079, -3.81], [6.157, 0.0, -3.81], [3.079, 4.618, -2.721], [3.079, 1.539, -2.721], [6.157, 4.618, -2.721], [6.157, 1.539, -2.721], [4.618, 1.539, -1.633], [4.618, 4.618, -1.633], [1.539, 1.539, -1.633], [1.539, 4.618, -1.633], [4.618, 3.079, -0.544], [4.618, 0.0, -0.544], [1.539, 3.079, -0.544], [1.539, 0.0, -0.544], [0.0, 0.0, 0.544], [0.0, 3.079, 0.544], [3.079, 0.0, 0.544], [3.079, 3.079, 0.544], [0.0, 1.539, 1.633], [0.0, 4.618, 1.633], [3.079, 1.539, 1.633], [3.079, 4.618, 1.633], [1.539, 4.618, 2.721], [1.539, 1.539, 2.721], [4.618, 4.618, 2.721], [4.618, 1.539, 2.721], [1.539, 0.0, 3.81], [1.539, 3.079, 3.81], [4.618, 0.0, 3.81], [4.618, 3.079, 3.81], [3.079, 3.076, 4.898], [3.079, -0.002, 4.897], [6.158, 3.076, 4.897], [6.158, -0.002, 4.898], [6.157, 1.537, 5.99], [3.078, 1.537, 5.991], [3.079, 4.616, 5.991], [6.158, 4.615, 5.99], [1.54, 1.535, 7.075], [4.618, 1.535, 7.074], [4.619, 4.614, 7.075], [1.54, 4.614, 7.075], [1.539, 6.153, 8.161], [4.618, 3.074, 8.16], [4.617, 6.153, 8.16], [1.539, 3.074, 8.16], [6.157, 3.073, 9.263], [6.157, 6.152, 9.263], [3.079, 6.152, 9.263], [3.079, 3.073, 9.263], [6.157, 1.534, 10.46], [6.157, 4.613, 10.46], [3.078, 1.534, 10.46], [3.078, 4.613, 10.46], [1.537, 3.062, 11.483], [1.537, 6.141, 11.483], [4.616, 3.062, 11.483], [4.616, 6.141, 11.483], [3.077, 3.063, 12.692], [3.077, 6.142, 12.692], [6.156, 3.063, 12.692], [6.156, 6.142, 12.692], [1.539, 1.522, 12.702], [4.617, 4.601, 12.702], [1.539, 4.601, 12.702], [4.617, 1.522, 12.702], [3.077, 1.523, 13.849], [3.077, 4.601, 13.849], [6.155, 1.523, 13.849], [6.155, 4.601, 13.849], [6.157, 3.061, 14.974], [6.157, 6.139, 14.974], [3.078, 3.061, 14.974], [3.078, 6.139, 14.974], [1.539, 4.601, 14.975], [1.539, 1.522, 14.975], [4.618, 4.601, 14.975], [4.618, 1.522, 14.975], [4.616, 6.141, 16.101], [4.616, 3.063, 16.101], [1.537, 6.141, 16.101], [1.537, 3.063, 16.101], [4.619, 4.601, 17.234], [4.619, 1.522, 17.234], [1.54, 4.601, 17.234], [1.54, 1.522, 17.234], [6.157, 6.141, 17.235], [6.157, 3.063, 17.235], [3.079, 6.141, 17.235], [3.079, 3.063, 17.235], [3.079, 1.525, 18.368], [3.079, 4.604, 18.368], [6.157, 1.525, 18.368], [6.157, 4.604, 18.368], [3.082, 6.142, 19.495], [3.082, 3.064, 19.495], [6.16, 6.142, 19.495], [6.16, 3.064, 19.495], [4.62, 1.527, 19.494], [4.62, 4.605, 19.494], [1.541, 1.527, 19.494], [1.541, 4.605, 19.494]]}, "structure_relaxed_in_r2scan": {"lattice_angstrom": [[6.157, 0.0, 0.0], [0.0, 6.157, 0.0], [3.074, 3.074, 33.527]], "species": ["Ti", "Ti", "Ti", "Ti", "H", "H", "H", "H", "H", "H", "H", "H", "Ti", "Ti", "Ti", "Ti", "C", "C", "C", "C", "Si", "Si", "Si", "Si", "C", "C", "C", "C", "Si", "Si", "Si", "Si", "C", "C", "C", "C", "Si", "Si", "Si", "Si", "C", "C", "C", "C", "Si", "Si", "Si", "Si", "C", "C", "C", "C", "Si", "Si", "Si", "Si", "C", "C", "C", "C", "Si", "Si", "Si", "Si", "C", "C", "C", "C", "Si", "Si", "Si", "Si", "C", "C", "C", "C", "Si", "Si", "Si", "Si", "C", "C", "C", "C", "Si", "Si", "Si", "Si", "C", "C", "C", "C", "Ti", "Ti", "Ti", "Ti", "H", "H", "H", "H", "H", "H", "H", "H", "Ti", "Ti", "Ti", "Ti", "H", "H", "H", "H", "H", "H", "H", "H", "Ti", "Ti", "Ti", "Ti", "H", "H", "H", "H", "H", "H", "H", "H", "Ti", "Ti", "Ti", "Ti", "H", "H", "H", "H", "H", "H", "H", "H"], "cartesian_positions_angstrom": [[4.624, 3.074, -12.799], [1.546, 6.152, -12.799], [1.546, 3.074, -12.799], [4.624, 6.152, -12.799], [4.625, 1.536, -11.616], [4.625, 4.615, -11.616], [1.546, 1.536, -11.616], [1.546, 4.615, -11.616], [0.006, 6.156, -11.601], [0.006, 3.078, -11.601], [3.085, 3.078, -11.601], [3.085, 6.156, -11.601], [0.006, 4.618, -10.399], [3.084, 4.618, -10.399], [0.006, 1.54, -10.399], [3.084, 1.54, -10.399], [1.542, 0.001, -9.359], [1.542, 3.08, -9.359], [4.62, 0.001, -9.359], [4.62, 3.08, -9.359], [3.08, 3.08, -8.186], [3.08, 0.001, -8.186], [0.002, 3.08, -8.186], [0.002, 0.001, -8.186], [0.002, 4.619, -7.075], [0.002, 1.54, -7.075], [3.08, 1.54, -7.075], [3.08, 4.619, -7.075], [4.619, 4.619, -5.992], [4.619, 1.54, -5.992], [1.54, 1.54, -5.992], [1.54, 4.618, -5.992], [1.54, 0.001, -4.898], [1.54, 3.079, -4.898], [4.618, 0.001, -4.899], [4.618, 3.079, -4.898], [3.079, 3.079, -3.81], [3.079, 0.0, -3.81], [6.157, 3.079, -3.81], [6.157, 0.0, -3.81], [3.079, 4.618, -2.721], [3.079, 1.539, -2.721], [6.157, 4.618, -2.721], [6.157, 1.539, -2.721], [4.618, 1.539, -1.633], [4.618, 4.618, -1.633], [1.539, 1.539, -1.633], [1.539, 4.618, -1.633], [4.618, 3.079, -0.544], [4.618, 0.0, -0.544], [1.539, 3.079, -0.544], [1.539, 0.0, -0.544], [0.0, 0.0, 0.544], [0.0, 3.079, 0.544], [3.079, 0.0, 0.544], [3.079, 3.079, 0.544], [0.0, 1.539, 1.633], [0.0, 4.618, 1.633], [3.079, 1.539, 1.633], [3.079, 4.618, 1.633], [1.539, 4.618, 2.721], [1.539, 1.539, 2.721], [4.618, 4.618, 2.721], [4.618, 1.539, 2.721], [1.539, 0.0, 3.81], [1.539, 3.079, 3.81], [4.618, 0.0, 3.81], [4.618, 3.079, 3.81], [3.078, 3.078, 4.899], [3.078, -0.001, 4.899], [6.157, 3.078, 4.9], [6.157, -0.001, 4.899], [6.157, 1.538, 5.985], [3.078, 1.538, 5.985], [3.078, 4.616, 5.986], [6.157, 4.617, 5.986], [1.539, 1.537, 7.075], [4.618, 1.537, 7.075], [4.618, 4.616, 7.076], [1.539, 4.616, 7.076], [1.539, 6.155, 8.155], [4.618, 3.076, 8.155], [4.618, 6.155, 8.155], [1.539, 3.076, 8.155], [6.157, 3.076, 9.263], [6.157, 6.154, 9.263], [3.078, 6.154, 9.263], [3.078, 3.076, 9.263], [6.157, 1.536, 10.434], [6.157, 4.614, 10.434], [3.078, 1.536, 10.434], [3.078, 4.614, 10.434], [1.538, 3.07, 11.47], [1.538, 6.148, 11.47], [4.617, 3.07, 11.47], [4.617, 6.148, 11.47], [3.078, 3.066, 12.662], [3.078, 6.145, 12.662], [6.156, 3.066, 12.662], [6.156, 6.145, 12.662], [1.538, 1.528, 12.677], [4.617, 4.606, 12.677], [1.538, 4.606, 12.677], [4.617, 1.528, 12.677], [3.078, 1.525, 13.846], [3.078, 4.603, 13.846], [6.156, 1.525, 13.846], [6.156, 4.603, 13.846], [6.157, 3.064, 14.985], [6.157, 6.142, 14.985], [3.078, 3.064, 14.985], [3.078, 6.142, 14.985], [1.538, 4.602, 14.986], [1.538, 1.523, 14.986], [4.617, 4.602, 14.986], [4.617, 1.523, 14.986], [4.618, 6.14, 16.138], [4.618, 3.062, 16.138], [1.539, 6.14, 16.138], [1.539, 3.062, 16.138], [4.618, 4.602, 17.275], [4.618, 1.523, 17.275], [1.54, 4.602, 17.275], [1.54, 1.523, 17.275], [6.158, 6.142, 17.275], [6.158, 3.064, 17.275], [3.079, 6.142, 17.275], [3.079, 3.064, 17.275], [3.079, 1.525, 18.417], [3.079, 4.603, 18.417], [6.158, 1.525, 18.417], [6.158, 4.603, 18.417], [3.08, 6.144, 19.573], [3.08, 3.066, 19.573], [6.158, 6.144, 19.573], [6.158, 3.066, 19.573], [4.619, 1.529, 19.572], [4.619, 4.607, 19.572], [1.54, 1.529, 19.572], [1.54, 4.607, 19.572]]}}, {"contact_face": "(110)", "contact_strains_percent": [4.3, -3.6], "area_angstrom2": 37.9, "formula": "C40H40Si36Ti24", "electron_barrier_eV": 0.22, "hole_barrier_eV": 2.0, "interface_energy_J_per_m2": 2.03, "k_mesh": [4, 4, 1], "largest_force_eV_per_angstrom": 0.088, "relaxation_settled": true, "thickest_mixed_layer_angstrom": 0.0, "contact_atoms": 64, "contact_atoms_over_3.6_angstrom_from_the_semiconductors": 32, "structure_from_the_learned_potential": {"lattice_angstrom": [[6.157, 0.0, 0.0], [0.0, 6.157, 0.0], [3.073, 3.073, 33.375]], "species": ["Ti", "Ti", "Ti", "Ti", "H", "H", "H", "H", "H", "H", "H", "H", "Ti", "Ti", "Ti", "Ti", "C", "C", "C", "C", "Si", "Si", "Si", "Si", "C", "C", "C", "C", "Si", "Si", "Si", "Si", "C", "C", "C", "C", "Si", "Si", "Si", "Si", "C", "C", "C", "C", "Si", "Si", "Si", "Si", "C", "C", "C", "C", "Si", "Si", "Si", "Si", "C", "C", "C", "C", "Si", "Si", "Si", "Si", "C", "C", "C", "C", "Si", "Si", "Si", "Si", "C", "C", "C", "C", "Si", "Si", "Si", "Si", "C", "C", "C", "C", "Si", "Si", "Si", "Si", "C", "C", "C", "C", "Ti", "Ti", "Ti", "Ti", "H", "H", "H", "H", "H", "H", "H", "H", "Ti", "Ti", "Ti", "Ti", "H", "H", "H", "H", "H", "H", "H", "H", "Ti", "Ti", "Ti", "Ti", "H", "H", "H", "H", "H", "H", "H", "H", "Ti", "Ti", "Ti", "Ti", "H", "H", "H", "H", "H", "H", "H", "H"], "cartesian_positions_angstrom": [[1.547, 3.075, -12.756], [4.626, 6.153, -12.756], [4.626, 3.075, -12.756], [1.547, 6.153, -12.756], [4.628, 4.616, -11.61], [1.549, 4.616, -11.61], [1.549, 1.538, -11.61], [4.628, 1.538, -11.61], [3.089, 3.077, -11.599], [3.089, 6.156, -11.599], [0.01, 3.077, -11.599], [0.01, 6.156, -11.599], [3.091, 4.62, -10.393], [0.012, 4.62, -10.393], [3.091, 1.541, -10.393], [0.012, 1.541, -10.393], [1.54, 3.083, -9.37], [1.54, 0.004, -9.37], [4.619, 0.004, -9.37], [4.619, 3.083, -9.371], [3.079, 3.082, -8.178], [0.0, 3.082, -8.178], [3.079, 0.003, -8.177], [0.001, 0.003, -8.178], [-0.001, 4.621, -7.074], [-0.001, 1.542, -7.074], [3.078, 1.542, -7.074], [3.078, 4.621, -7.074], [4.617, 4.62, -5.988], [4.618, 1.542, -5.988], [1.539, 1.541, -5.988], [1.538, 4.62, -5.988], [1.539, 0.002, -4.903], [1.539, 3.08, -4.904], [4.617, 0.002, -4.904], [4.618, 3.08, -4.903], [3.079, 3.079, -3.81], [3.079, 0.0, -3.81], [6.157, 3.079, -3.81], [6.157, 0.0, -3.81], [3.079, 4.618, -2.721], [3.079, 1.539, -2.721], [6.157, 4.618, -2.721], [6.157, 1.539, -2.721], [4.618, 1.539, -1.633], [4.618, 4.618, -1.633], [1.539, 1.539, -1.633], [1.539, 4.618, -1.633], [4.618, 3.079, -0.544], [4.618, 0.0, -0.544], [1.539, 3.079, -0.544], [1.539, 0.0, -0.544], [0.0, 0.0, 0.544], [0.0, 3.079, 0.544], [3.079, 0.0, 0.544], [3.079, 3.079, 0.544], [0.0, 1.539, 1.633], [0.0, 4.618, 1.633], [3.079, 1.539, 1.633], [3.079, 4.618, 1.633], [1.539, 4.618, 2.721], [1.539, 1.539, 2.721], [4.618, 4.618, 2.721], [4.618, 1.539, 2.721], [1.539, 0.0, 3.81], [1.539, 3.079, 3.81], [4.618, 0.0, 3.81], [4.618, 3.079, 3.81], [3.079, 3.077, 4.897], [3.079, -0.001, 4.898], [6.157, 3.077, 4.897], [6.157, -0.002, 4.897], [6.158, 4.616, 5.991], [0.0, 1.537, 5.99], [3.079, 1.538, 5.991], [3.079, 4.616, 5.99], [4.619, 4.614, 7.074], [4.619, 1.536, 7.075], [1.541, 4.614, 7.075], [1.54, 1.536, 7.075], [1.539, 3.074, 8.161], [4.618, 6.153, 8.16], [4.618, 3.075, 8.16], [1.539, 6.153, 8.161], [3.079, 3.073, 9.263], [6.157, 6.151, 9.263], [3.079, 6.151, 9.263], [6.157, 3.073, 9.263], [6.157, 4.613, 10.46], [3.078, 1.534, 10.46], [3.078, 4.613, 10.46], [6.157, 1.534, 10.46], [1.537, 6.141, 11.483], [4.616, 6.141, 11.483], [1.537, 3.063, 11.483], [4.616, 3.063, 11.483], [3.077, 6.142, 12.692], [3.077, 3.064, 12.692], [6.156, 3.064, 12.692], [6.156, 6.142, 12.692], [1.539, 1.523, 12.702], [4.617, 1.523, 12.702], [4.617, 4.601, 12.702], [1.539, 4.601, 12.702], [3.077, 1.523, 13.85], [3.077, 4.602, 13.85], [6.156, 1.523, 13.85], [6.156, 4.602, 13.85], [3.078, 3.061, 14.974], [3.078, 6.14, 14.974], [6.157, 3.061, 14.974], [6.157, 6.14, 14.974], [4.618, 1.523, 14.976], [4.618, 4.601, 14.976], [1.539, 1.523, 14.976], [1.539, 4.601, 14.976], [1.537, 6.142, 16.102], [1.537, 3.063, 16.102], [4.616, 6.142, 16.102], [4.616, 3.063, 16.102], [1.54, 1.523, 17.235], [1.54, 4.602, 17.235], [4.619, 1.523, 17.235], [4.619, 4.602, 17.235], [3.079, 6.142, 17.235], [3.079, 3.063, 17.235], [6.157, 6.142, 17.235], [6.157, 3.063, 17.235], [6.157, 4.604, 18.368], [6.157, 1.526, 18.368], [3.079, 4.604, 18.368], [3.079, 1.526, 18.368], [6.16, 6.143, 19.496], [6.16, 3.064, 19.496], [3.082, 6.143, 19.496], [3.082, 3.064, 19.496], [1.541, 4.606, 19.495], [1.542, 1.528, 19.495], [4.62, 4.606, 19.495], [4.62, 1.528, 19.495]]}, "structure_relaxed_in_r2scan": {"lattice_angstrom": [[6.157, 0.0, 0.0], [0.0, 6.157, 0.0], [3.074, 3.075, 33.528]], "species": ["Ti", "Ti", "Ti", "Ti", "H", "H", "H", "H", "H", "H", "H", "H", "Ti", "Ti", "Ti", "Ti", "C", "C", "C", "C", "Si", "Si", "Si", "Si", "C", "C", "C", "C", "Si", "Si", "Si", "Si", "C", "C", "C", "C", "Si", "Si", "Si", "Si", "C", "C", "C", "C", "Si", "Si", "Si", "Si", "C", "C", "C", "C", "Si", "Si", "Si", "Si", "C", "C", "C", "C", "Si", "Si", "Si", "Si", "C", "C", "C", "C", "Si", "Si", "Si", "Si", "C", "C", "C", "C", "Si", "Si", "Si", "Si", "C", "C", "C", "C", "Si", "Si", "Si", "Si", "C", "C", "C", "C", "Ti", "Ti", "Ti", "Ti", "H", "H", "H", "H", "H", "H", "H", "H", "Ti", "Ti", "Ti", "Ti", "H", "H", "H", "H", "H", "H", "H", "H", "Ti", "Ti", "Ti", "Ti", "H", "H", "H", "H", "H", "H", "H", "H", "Ti", "Ti", "Ti", "Ti", "H", "H", "H", "H", "H", "H", "H", "H"], "cartesian_positions_angstrom": [[1.546, 3.074, -12.799], [4.624, 6.152, -12.799], [4.624, 3.074, -12.799], [1.546, 6.152, -12.799], [4.625, 4.615, -11.616], [1.546, 4.615, -11.616], [1.546, 1.536, -11.616], [4.625, 1.536, -11.616], [3.085, 3.078, -11.6], [3.085, 6.156, -11.6], [0.006, 3.078, -11.6], [0.006, 6.156, -11.6], [3.084, 4.618, -10.399], [0.006, 4.618, -10.399], [3.084, 1.54, -10.399], [0.006, 1.54, -10.399], [1.542, 3.08, -9.359], [1.542, 0.001, -9.359], [4.62, 0.001, -9.359], [4.62, 3.08, -9.359], [3.08, 3.08, -8.186], [0.002, 3.08, -8.186], [3.08, 0.001, -8.186], [0.002, 0.001, -8.186], [0.002, 4.619, -7.075], [0.002, 1.54, -7.075], [3.08, 1.54, -7.075], [3.08, 4.619, -7.075], [4.619, 4.619, -5.992], [4.619, 1.54, -5.992], [1.541, 1.54, -5.992], [1.541, 4.618, -5.992], [1.54, 0.001, -4.898], [1.54, 3.079, -4.898], [4.618, 0.001, -4.898], [4.618, 3.079, -4.898], [3.079, 3.079, -3.81], [3.079, 0.0, -3.81], [6.157, 3.079, -3.81], [6.157, 0.0, -3.81], [3.079, 4.618, -2.721], [3.079, 1.539, -2.721], [6.157, 4.618, -2.721], [6.157, 1.539, -2.721], [4.618, 1.539, -1.633], [4.618, 4.618, -1.633], [1.539, 1.539, -1.633], [1.539, 4.618, -1.633], [4.618, 3.079, -0.544], [4.618, 0.0, -0.544], [1.539, 3.079, -0.544], [1.539, 0.0, -0.544], [0.0, 0.0, 0.544], [0.0, 3.079, 0.544], [3.079, 0.0, 0.544], [3.079, 3.079, 0.544], [0.0, 1.539, 1.633], [0.0, 4.618, 1.633], [3.079, 1.539, 1.633], [3.079, 4.618, 1.633], [1.539, 4.618, 2.721], [1.539, 1.539, 2.721], [4.618, 4.618, 2.721], [4.618, 1.539, 2.721], [1.539, 0.0, 3.81], [1.539, 3.079, 3.81], [4.618, 0.0, 3.81], [4.618, 3.079, 3.81], [3.078, 3.077, 4.899], [3.078, -0.001, 4.899], [6.157, 3.077, 4.899], [6.157, -0.001, 4.899], [6.157, 4.616, 5.985], [-0.0, 1.538, 5.986], [3.079, 1.538, 5.985], [3.078, 4.616, 5.985], [4.618, 4.616, 7.075], [4.618, 1.537, 7.076], [1.539, 4.616, 7.075], [1.539, 1.537, 7.076], [1.539, 3.076, 8.155], [4.618, 6.154, 8.155], [4.618, 3.076, 8.155], [1.539, 6.154, 8.155], [3.078, 3.076, 9.263], [6.157, 6.154, 9.263], [3.078, 6.154, 9.263], [6.157, 3.076, 9.263], [6.157, 4.614, 10.434], [3.078, 1.536, 10.434], [3.078, 4.614, 10.434], [6.157, 1.536, 10.434], [1.538, 6.148, 11.47], [4.617, 6.148, 11.47], [1.538, 3.07, 11.47], [4.617, 3.07, 11.47], [3.078, 6.145, 12.662], [3.078, 3.066, 12.662], [6.156, 3.066, 12.662], [6.156, 6.145, 12.662], [1.539, 1.528, 12.677], [4.617, 1.528, 12.677], [4.617, 4.607, 12.677], [1.539, 4.607, 12.677], [3.078, 1.525, 13.846], [3.078, 4.604, 13.846], [6.156, 1.525, 13.846], [6.156, 4.604, 13.846], [3.078, 3.064, 14.986], [3.078, 6.143, 14.986], [6.157, 3.064, 14.986], [6.157, 6.143, 14.986], [4.617, 1.524, 14.986], [4.617, 4.602, 14.986], [1.539, 1.524, 14.986], [1.539, 4.602, 14.986], [1.539, 6.141, 16.138], [1.539, 3.062, 16.138], [4.618, 6.141, 16.138], [4.618, 3.062, 16.138], [1.54, 1.524, 17.276], [1.54, 4.602, 17.276], [4.619, 1.524, 17.276], [4.619, 4.602, 17.276], [3.079, 6.143, 17.276], [3.079, 3.064, 17.276], [6.158, 6.143, 17.276], [6.158, 3.064, 17.276], [6.158, 4.604, 18.417], [6.158, 1.525, 18.417], [3.079, 4.604, 18.417], [3.079, 1.525, 18.417], [6.158, 6.145, 19.574], [6.158, 3.066, 19.574], [3.08, 6.145, 19.574], [3.08, 3.066, 19.574], [1.54, 4.608, 19.572], [1.54, 1.53, 19.572], [4.619, 4.608, 19.572], [4.619, 1.53, 19.572]]}}], "notes_on_the_results": {"notes": ["the search could add or remove atoms at the chemical potentials given, as if from a reservoir, and the interface energy includes what that gained; had the two crystals been their only source, with pure elements left over, the same cells would give 3.02 J/m², or less if those elements reacted in turn", "the learned potential has this contact's own cell up to 6% from r²SCAN's, so its choice of cells, and the strain energy that the interface energy rests on, are less sure"]}, "run_times": ["structure search with the learned potential PET-MAD, 6 runs (140 to 229 atoms): 736 to 1,396 s each on 16 vCPUs (AMD EPYC, Intel Xeon).", "r²SCAN relaxation in our DFT code, 2 runs (140 atoms): 45 to 46 s each on 16 vCPUs (Intel Xeon).", "r²SCAN single point in our DFT code (140 atoms): 121 s on 16 vCPUs (AMD EPYC).", "r²SCAN single point in our DFT code (140 atoms): 57 s on 16 vCPUs (Intel Xeon)."]}